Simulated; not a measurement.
{"formula": "Rb3Sr2NpO6", "space_group": "C2/m", "property": "band gap", "method": {"name": "HSE06, without phonons or spin–orbit coupling", "program": "dft", "known_error": "We have no test on such magnets, and in our tests on four magnetic dioxides of actinides HSE06 missed the measured gap by 0.3 eV on average."}, "notes": ["The least direct gap is taken within one spin.", "Spin–orbit coupling, which is left out, splits a partly filled f shell, and may change this gap markedly.", "Coordinates of k are in the reciprocal axes of the conventional cell.", "The remaining notes are on the crystal's structure and ground state.", "A partly filled 5f shell has several states in r²SCAN, and a calculation can end in one that is up to 0.1 eV per atom above the lowest, with another gap and another ranking of the magnetic orders.", "The ground state's moments on neptunium are the spins alone, without the orbital moments that spin–orbit coupling brings. The real moments on neptunium, and their order, may be quite different, or they may vanish.", "r²SCAN puts the filled 5f levels of neptunium too high and the empty ones too low, so the real gap may be much wider than r²SCAN's, as it was by 1.5 to 2 eV in our tests of three dioxides.", "r²SCAN can choose the wrong magnetic order, or give one to a crystal that really has none."], "caution": "The crystal's structure or ground state is in some doubt; see the notes after the results.", "structure": {"cell": {"a": 6.335, "b": 10.9, "c": 6.806, "beta": 107.81}, "sites": [["Rb", "2a", 0, 0, 0], ["Rb", "4g", 0, 0.3309, 0], ["Sr", "4h", 0, 0.1662, 0.5], ["Np", "2d", 0, 0.5, 0.5], ["O", "4i", 0.2697, 0, 0.6839], ["O", "8j", 0.2067, 0.3559, 0.6821]], "relaxed_in": "r²SCAN", "starting_structure": "a calculated one from the Alexandria database"}, "values": {"band_gap_eV": 3.05, "gap_type": "indirect", "valence_top_at": "zone-boundary point k = (0, 1, 0)", "conduction_bottom_at": "Γ", "least_direct_gap_eV": 3.11, "least_direct_gap_at": "zone-boundary point k = (0, 1, 0)", "band_gap_with_spin_orbit_eV": null}, "ground_state": {"method": "r²SCAN", "program": "dft", "energy_above_hull_meV_per_atom": 0, "band_gap_eV": 1.13, "band_gap_with_spin_orbit_eV": 0.98, "magnetic_order": "ferromagnetic", "kind_of_order_is_decided_in_this_method": false}, "notes_on_the_results": {"notes": ["Both edges belong to the majority spin.", "HSE06 with spin–orbit coupling isn't set up here for magnets. The change that the coupling makes in r²SCAN would leave a gap of 2.90 eV, but what it does to this partly filled shell there needn't hold in HSE06.", "The remaining notes are on the crystal's structure and ground state.", "The magnetic order is undecided, since the lowest states are too close to rank with confidence."]}, "run_times": {"this_property": ["HSE06 single point with band energies, 2 runs (12 atoms, 36 k-points, bands at 4 k-points, spin-polarised): 5.5 to 6.9 min each on 16 vCPUs (Intel Xeon).", "PBEsol+U single point, 3 runs (12 atoms, 18 k-points, spin-polarised): 17 to 48 s each on 4 vCPUs (Intel Xeon), summing to 98 s.", "PBEsol+U search for the lowest filling of the orbitals (12 atoms, 18 k-points, spin-polarised, light settings): 2.8 min on 4 vCPUs (Intel Xeon).", "Together these used 3.6 vCPU-hours."]}}